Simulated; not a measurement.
{"series": "dissociative adsorption, as the site changes (reaction: SiCl₄(g) → SiCl₃* + Cl*; crystal: 4H-SiC; face: (0001) with bilayer steps; cover of the other sites: H)", "what_changes": "the site", "about": "These values are gathered from the members' own records, and the series may have further members that aren't given here. A pair of members is compared in the methods that have both. The methods disagree on it if two put it in opposite orders, each by more than any stated margin, and it's otherwise too close to tell if one is within that margin. Signs are counted likewise. A percentage is null where the mean size is within the margin. Agreement between methods doesn't show that they're right.", "quantities": [{"quantity": "the barrier from the lowest earlier minimum on the surface to the saddle, in eV", "methods_and_checks": ["Plane-wave PAW DFT on slabs in the DFT code, with no zero-point terms. A learned potential proposed the structures, r²SCAN+rVV10 converged them, and any other method is a single point on those. This sort of step missed our check against measurements. Against 3 measured activation energies of hydrides' and HCl's sticking on Si(001) and Ge(001), with zero-point terms added and the lowest of our mechanisms for each, r²SCAN+rVV10 was off by 0.33 eV on average (98% of their mean size), and too low in each. On the same structures the error was 0.26 eV (77%) in HSE06-D3(BJ), 0.21 eV (62%) in rev-vdW-DF2, 0.19 eV (57%) in RPBE. An apparent activation energy of sticking is only a rough measure of the saddle's energy from the gas. RPBE has no dispersion term, so can put a state that dispersion binds, as it does a large adsorbed molecule, far too high. The methods' agreement is therefore also counted without it."], "members": [{"member": "at an atom of a step's edge and a top atom bonded to it (bare C and bare Si)", "note": "No path was found."}, {"member": "at an atom of a step's edge and the lower terrace's nearest (bare C and bare Si)", "r²SCAN+rVV10": 0.18, "HSE06-D3(BJ)": 0.04, "rev-vdW-DF2": 0.07, "RPBE": 0.72}, {"member": "at two neighbouring atoms of a step's edge (bare C and bare C)", "note": "Its own record lists a doubt.", "r²SCAN+rVV10": 1.68, "HSE06-D3(BJ)": 1.45, "rev-vdW-DF2": 1.29, "RPBE": 1.97, "ωB97M-V": 1.37}], "agreement": {"margin": 0.03, "all methods but RPBE": {"on_each_member's_sign": {"agree": 2, "disagree": 0}, "on_each_pair's_order": {"agree": 1, "disagree": 0}}, "all methods": {"on_each_member's_sign": {"agree": 2, "disagree": 0}, "on_each_pair's_order": {"agree": 1, "disagree": 0}}, "HSE06-D3(BJ) against r²SCAN+rVV10": {"on_each_member's_sign": {"agree": 2, "disagree": 0}, "on_each_pair's_order": {"agree": 1, "disagree": 0}, "mean_difference": -0.185, "mean_absolute_difference_as_percent_of_the_mean_size": 19.9, "mean_absolute_difference_in_changes_between_members_as_percent_of_their_mean_size": 6.0}, "rev-vdW-DF2 against r²SCAN+rVV10": {"on_each_member's_sign": {"agree": 2, "disagree": 0}, "on_each_pair's_order": {"agree": 1, "disagree": 0}, "mean_difference": -0.25, "mean_absolute_difference_as_percent_of_the_mean_size": 26.9, "mean_absolute_difference_in_changes_between_members_as_percent_of_their_mean_size": 18.7}, "RPBE against r²SCAN+rVV10": {"on_each_member's_sign": {"agree": 2, "disagree": 0}, "on_each_pair's_order": {"agree": 1, "disagree": 0}, "mean_difference": 0.415, "mean_absolute_difference_as_percent_of_the_mean_size": 44.6, "mean_absolute_difference_in_changes_between_members_as_percent_of_their_mean_size": 16.7}}}, {"quantity": "the largest rise on the whole way from the reactants to the products, any desorption included, in eV", "methods_and_checks": ["Plane-wave PAW DFT on slabs in the DFT code, with no zero-point terms. A learned potential proposed the structures, r²SCAN+rVV10 converged them, and any other method is a single point on those. This sort of step missed our check against measurements. Against 3 measured activation energies of hydrides' and HCl's sticking on Si(001) and Ge(001), with zero-point terms added and the lowest of our mechanisms for each, r²SCAN+rVV10 was off by 0.33 eV on average (98% of their mean size), and too low in each. On the same structures the error was 0.26 eV (77%) in HSE06-D3(BJ), 0.21 eV (62%) in rev-vdW-DF2, 0.19 eV (57%) in RPBE. An apparent activation energy of sticking is only a rough measure of the saddle's energy from the gas. RPBE has no dispersion term, so can put a state that dispersion binds, as it does a large adsorbed molecule, far too high. The methods' agreement is therefore also counted without it."], "members": [{"member": "at an atom of a step's edge and a top atom bonded to it (bare C and bare Si)", "note": "No path was found."}, {"member": "at an atom of a step's edge and the lower terrace's nearest (bare C and bare Si)", "r²SCAN+rVV10": 0.18, "HSE06-D3(BJ)": 0.04, "rev-vdW-DF2": 0.07, "RPBE": 0.93}, {"member": "at two neighbouring atoms of a step's edge (bare C and bare C)", "note": "Its own record lists a doubt.", "r²SCAN+rVV10": 1.68, "HSE06-D3(BJ)": 1.45, "rev-vdW-DF2": 1.29, "RPBE": 2.18, "ωB97M-V": 1.37}], "agreement": {"margin": 0.03, "all methods but RPBE": {"on_each_member's_sign": {"agree": 2, "disagree": 0}, "on_each_pair's_order": {"agree": 1, "disagree": 0}}, "all methods": {"on_each_member's_sign": {"agree": 2, "disagree": 0}, "on_each_pair's_order": {"agree": 1, "disagree": 0}}, "HSE06-D3(BJ) against r²SCAN+rVV10": {"on_each_member's_sign": {"agree": 2, "disagree": 0}, "on_each_pair's_order": {"agree": 1, "disagree": 0}, "mean_difference": -0.185, "mean_absolute_difference_as_percent_of_the_mean_size": 19.9, "mean_absolute_difference_in_changes_between_members_as_percent_of_their_mean_size": 6.0}, "rev-vdW-DF2 against r²SCAN+rVV10": {"on_each_member's_sign": {"agree": 2, "disagree": 0}, "on_each_pair's_order": {"agree": 1, "disagree": 0}, "mean_difference": -0.25, "mean_absolute_difference_as_percent_of_the_mean_size": 26.9, "mean_absolute_difference_in_changes_between_members_as_percent_of_their_mean_size": 18.7}, "RPBE against r²SCAN+rVV10": {"on_each_member's_sign": {"agree": 2, "disagree": 0}, "on_each_pair's_order": {"agree": 1, "disagree": 0}, "mean_difference": 0.625, "mean_absolute_difference_as_percent_of_the_mean_size": 67.2, "mean_absolute_difference_in_changes_between_members_as_percent_of_their_mean_size": 16.7}}}, {"quantity": "the saddle's energy from the gas, in eV", "methods_and_checks": ["Plane-wave PAW DFT on slabs in the DFT code, with no zero-point terms. A learned potential proposed the structures, r²SCAN+rVV10 converged them, and any other method is a single point on those. This sort of step missed our check against measurements. Against 3 measured activation energies of hydrides' and HCl's sticking on Si(001) and Ge(001), with zero-point terms added and the lowest of our mechanisms for each, r²SCAN+rVV10 was off by 0.33 eV on average (98% of their mean size), and too low in each. On the same structures the error was 0.26 eV (77%) in HSE06-D3(BJ), 0.21 eV (62%) in rev-vdW-DF2, 0.19 eV (57%) in RPBE. An apparent activation energy of sticking is only a rough measure of the saddle's energy from the gas. RPBE has no dispersion term, so can put a state that dispersion binds, as it does a large adsorbed molecule, far too high. The methods' agreement is therefore also counted without it."], "members": [{"member": "at an atom of a step's edge and a top atom bonded to it (bare C and bare Si)", "note": "No path was found."}, {"member": "at an atom of a step's edge and the lower terrace's nearest (bare C and bare Si)", "r²SCAN+rVV10": -0.18, "HSE06-D3(BJ)": -0.61, "rev-vdW-DF2": -0.34, "RPBE": 0.93}, {"member": "at two neighbouring atoms of a step's edge (bare C and bare C)", "note": "Its own record lists a doubt.", "r²SCAN+rVV10": 1.33, "HSE06-D3(BJ)": 0.93, "rev-vdW-DF2": 0.94, "RPBE": 2.18, "ωB97M-V": 0.92}], "agreement": {"margin": 0.03, "all methods but RPBE": {"on_each_member's_sign": {"agree": 2, "disagree": 0}, "on_each_pair's_order": {"agree": 1, "disagree": 0}}, "all methods": {"on_each_member's_sign": {"agree": 1, "disagree": 1}, "on_each_pair's_order": {"agree": 1, "disagree": 0}}, "HSE06-D3(BJ) against r²SCAN+rVV10": {"on_each_member's_sign": {"agree": 2, "disagree": 0}, "on_each_pair's_order": {"agree": 1, "disagree": 0}, "mean_difference": -0.415, "mean_absolute_difference_as_percent_of_the_mean_size": 55.0, "mean_absolute_difference_in_changes_between_members_as_percent_of_their_mean_size": 2.0}, "rev-vdW-DF2 against r²SCAN+rVV10": {"on_each_member's_sign": {"agree": 2, "disagree": 0}, "on_each_pair's_order": {"agree": 1, "disagree": 0}, "mean_difference": -0.275, "mean_absolute_difference_as_percent_of_the_mean_size": 36.4, "mean_absolute_difference_in_changes_between_members_as_percent_of_their_mean_size": 15.2}, "RPBE against r²SCAN+rVV10": {"on_each_member's_sign": {"agree": 1, "disagree": 1}, "on_each_pair's_order": {"agree": 1, "disagree": 0}, "mean_difference": 0.98, "mean_absolute_difference_as_percent_of_the_mean_size": 129.8, "mean_absolute_difference_in_changes_between_members_as_percent_of_their_mean_size": 17.2}}}, {"quantity": "the adsorption energy, in eV", "methods_and_checks": ["Plane-wave PAW DFT on slabs in the DFT code, with no zero-point terms. A learned potential proposed the structures, r²SCAN+rVV10 converged them, and any other method is a single point on those. This sort of step missed our check against measurements. Against 3 measured activation energies of hydrides' and HCl's sticking on Si(001) and Ge(001), with zero-point terms added and the lowest of our mechanisms for each, r²SCAN+rVV10 was off by 0.33 eV on average (98% of their mean size), and too low in each. On the same structures the error was 0.26 eV (77%) in HSE06-D3(BJ), 0.21 eV (62%) in rev-vdW-DF2, 0.19 eV (57%) in RPBE. An apparent activation energy of sticking is only a rough measure of the saddle's energy from the gas. RPBE has no dispersion term, so can put a state that dispersion binds, as it does a large adsorbed molecule, far too high. The methods' agreement is therefore also counted without it."], "members": [{"member": "at an atom of a step's edge and a top atom bonded to it (bare C and bare Si)", "r²SCAN+rVV10": -0.53, "HSE06-D3(BJ)": -0.7, "rev-vdW-DF2": -0.49, "RPBE": 0.26, "ωB97M-V": -0.65}, {"member": "at an atom of a step's edge and the lower terrace's nearest (bare C and bare Si)", "r²SCAN+rVV10": -0.36, "HSE06-D3(BJ)": -0.53, "rev-vdW-DF2": -0.35, "RPBE": 0.21}, {"member": "at two neighbouring atoms of a step's edge (bare C and bare C)", "note": "Its own record lists a doubt.", "r²SCAN+rVV10": -0.35, "HSE06-D3(BJ)": -0.52, "rev-vdW-DF2": -0.35, "RPBE": 0.22, "ωB97M-V": -0.45}], "agreement": {"margin": 0.03, "all methods but RPBE": {"on_each_member's_sign": {"agree": 3, "disagree": 0}, "on_each_pair's_order": {"agree": 2, "disagree": 0, "too_close_to_tell": 1}}, "all methods": {"on_each_member's_sign": {"agree": 0, "disagree": 3}, "on_each_pair's_order": {"agree": 0, "disagree": 2, "too_close_to_tell": 1}}, "HSE06-D3(BJ) against r²SCAN+rVV10": {"on_each_member's_sign": {"agree": 3, "disagree": 0}, "on_each_pair's_order": {"agree": 2, "disagree": 0, "too_close_to_tell": 1}, "mean_difference": -0.17, "mean_absolute_difference_as_percent_of_the_mean_size": 41.1, "mean_absolute_difference_in_changes_between_members_as_percent_of_their_mean_size": 0.0}, "rev-vdW-DF2 against r²SCAN+rVV10": {"on_each_member's_sign": {"agree": 3, "disagree": 0}, "on_each_pair's_order": {"agree": 2, "disagree": 0, "too_close_to_tell": 1}, "mean_difference": 0.0167, "mean_absolute_difference_as_percent_of_the_mean_size": 4.0, "mean_absolute_difference_in_changes_between_members_as_percent_of_their_mean_size": 22.2}, "ωB97M-V against r²SCAN+rVV10": {"on_each_member's_sign": {"agree": 2, "disagree": 0}, "on_each_pair's_order": {"agree": 1, "disagree": 0}, "mean_difference": -0.11, "mean_absolute_difference_as_percent_of_the_mean_size": 25.0, "mean_absolute_difference_in_changes_between_members_as_percent_of_their_mean_size": 11.1}, "RPBE against r²SCAN+rVV10": {"on_each_member's_sign": {"agree": 0, "disagree": 3}, "on_each_pair's_order": {"agree": 0, "disagree": 2, "too_close_to_tell": 1}, "mean_difference": 0.643, "mean_absolute_difference_as_percent_of_the_mean_size": 155.6, "mean_absolute_difference_in_changes_between_members_as_percent_of_their_mean_size": 122.2}}}, {"quantity": "the reaction energy, in eV", "methods_and_checks": ["Plane-wave PAW DFT on slabs in the DFT code, with no zero-point terms. A learned potential proposed the structures, r²SCAN+rVV10 converged them, and any other method is a single point on those. This sort of step missed our check against measurements. Against 3 measured activation energies of hydrides' and HCl's sticking on Si(001) and Ge(001), with zero-point terms added and the lowest of our mechanisms for each, r²SCAN+rVV10 was off by 0.33 eV on average (98% of their mean size), and too low in each. On the same structures the error was 0.26 eV (77%) in HSE06-D3(BJ), 0.21 eV (62%) in rev-vdW-DF2, 0.19 eV (57%) in RPBE. An apparent activation energy of sticking is only a rough measure of the saddle's energy from the gas. RPBE has no dispersion term, so can put a state that dispersion binds, as it does a large adsorbed molecule, far too high. The methods' agreement is therefore also counted without it."], "members": [{"member": "at an atom of a step's edge and a top atom bonded to it (bare C and bare Si)", "note": "Its value was withheld."}, {"member": "at an atom of a step's edge and the lower terrace's nearest (bare C and bare Si)", "r²SCAN+rVV10": -2.26, "HSE06-D3(BJ)": -2.82, "rev-vdW-DF2": -2.31, "RPBE": -0.83}, {"member": "at two neighbouring atoms of a step's edge (bare C and bare C)", "note": "Its own record lists a doubt.", "r²SCAN+rVV10": -1.05, "HSE06-D3(BJ)": -1.65, "rev-vdW-DF2": -1.37, "RPBE": 0.23, "ωB97M-V": -1.7}], "agreement": {"margin": 0.03, "all methods but RPBE": {"on_each_member's_sign": {"agree": 2, "disagree": 0}, "on_each_pair's_order": {"agree": 1, "disagree": 0}}, "all methods": {"on_each_member's_sign": {"agree": 1, "disagree": 1}, "on_each_pair's_order": {"agree": 1, "disagree": 0}}, "HSE06-D3(BJ) against r²SCAN+rVV10": {"on_each_member's_sign": {"agree": 2, "disagree": 0}, "on_each_pair's_order": {"agree": 1, "disagree": 0}, "mean_difference": -0.58, "mean_absolute_difference_as_percent_of_the_mean_size": 35.0, "mean_absolute_difference_in_changes_between_members_as_percent_of_their_mean_size": 3.3}, "rev-vdW-DF2 against r²SCAN+rVV10": {"on_each_member's_sign": {"agree": 2, "disagree": 0}, "on_each_pair's_order": {"agree": 1, "disagree": 0}, "mean_difference": -0.185, "mean_absolute_difference_as_percent_of_the_mean_size": 11.2, "mean_absolute_difference_in_changes_between_members_as_percent_of_their_mean_size": 22.3}, "RPBE against r²SCAN+rVV10": {"on_each_member's_sign": {"agree": 1, "disagree": 1}, "on_each_pair's_order": {"agree": 1, "disagree": 0}, "mean_difference": 1.35, "mean_absolute_difference_as_percent_of_the_mean_size": 81.9, "mean_absolute_difference_in_changes_between_members_as_percent_of_their_mean_size": 12.4}}}]}